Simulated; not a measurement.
{"formula": "Cu2Fe2Ge4O13", "space_group": "P2_1/m", "property": "surface energy and band edges", "of": {"face": "(1 0 0)", "termination": "O, with half a plane of Ge at 0.18 Å, 2 O at 0.38 Å, half a plane of Ge at 0.73 Å, half a plane of Ge at 1.17 Å and Ge at 1.50 Å beneath it as cut"}, "method": {"name": "r²SCAN+U (U = 2.5 eV on Fe) on a slab, with HSE06 for the band edges that are marked so", "program": "dft", "known_error": "Magnets with a gap are untested, and on ten faces of other crystals ionisation energies were on average 0.8 eV too low in r²SCAN and 0.4 eV off in HSE06, and up to 1.7 and 1.1 too low. No slab in those tests had a U."}, "notes": ["The slab was started in the crystal's magnetic order, and no other was tried at the face.", "The moments are sizes, for each element's outermost atoms, however deep those lie. Each is within a sphere whose radius is about 0.4 of its atom's shortest bond, so a change in that bond at the face changes the value by that alone.", "The cut isn't flat, but goes round some atoms.", "With a U, the d or f electrons at a face may have several states, and no other was sought.", "The slab is bare and stoichiometric. A learned potential (PET-OMat) chose its cut and starting positions, from which r²SCAN+U relaxed it, with its middle held. A reconstruction may have been missed.", "The remaining notes are on the crystal's structure and ground state.", "r²SCAN binds monovalent Cu in oxides too weakly against divalent Cu and the metal, by about 0.1 eV for each Cu atom in our test against measurement. So it makes Cu₂O unstable against CuO and Cu, though the real one is stable.", "r²SCAN+U can choose the wrong magnetic order, or give one to a crystal that really has none."], "caution": "Some of these results are doubtful; see the notes after them.", "values": {"surface_energy_J_per_m2": 0.71, "ionisation_energy_eV": 7.29, "electron_affinity_eV": 5.33, "ionisation_energy_hse06_eV": 8.55, "electron_affinity_hse06_eV": 4.8, "gap_at_face_eV": 1.96, "tensile_surface_stress_averaged_over_directions_N_per_m": 2.0, "outer_atoms_move_out_from_slab_middle_A": {"O": 0.05}, "moment_within_spheres_of_topmost_atoms_μB": {"Fe": 3.83, "Cu": 0.66}, "their_moment_within_spheres_in_the_crystal_μB": {"Fe": 3.99, "Cu": 0.67}}, "structure": {"cell": {"a": 4.882, "b": 8.542, "c": 12.124, "beta": 96.1}, "sites": [["Cu", "4f", 0.0434, 0.0032, 0.1259], ["Fe", "4f", 0.0474, 0.5617, 0.3759], ["Ge", "2e", 0.3939, 0.25, 0.4882], ["Ge", "2e", 0.5078, 0.25, 0.7608], ["Ge", "2e", 0.598, 0.25, 0.0053], ["Ge", "2e", 0.6655, 0.25, 0.2524], ["O", "2e", 0.2072, 0.25, 0.6684], ["O", "2e", 0.3569, 0.25, 0.8878], ["O", "2e", 0.4305, 0.25, 0.347], ["O", "2e", 0.4376, 0.25, 0.1278], ["O", "2e", 0.7193, 0.25, 0.5651], ["O", "4f", 0.1317, 0.5797, 0.743], ["O", "4f", 0.2005, 0.5815, 0.997], ["O", "4f", 0.2081, 0.0748, 0.4966], ["O", "4f", 0.2839, 0.5836, 0.2471]], "relaxed_in": "r²SCAN+U (U = 2.5 eV on Fe)", "starting_structure": "a measured one from the Crystallography Open Database", "slab": {"atoms": 252, "thickness_A": 29.1, "surface_cell": {"a": 8.54, "b": 12.12, "gamma": 90.0}}}, "ground_state": {"method": "r²SCAN+U", "program": "dft", "energy_above_hull_meV_per_atom": 35, "magnetic_order": "antiferromagnetic"}, "notes_on_the_results": {"notes": ["Relaxing forms new Ge–O bonds of 1.75 Å in place of severed ones.", "It moves O atoms by up to 2.2 Å, so the values are of a face that has rearranged, and may no longer end as it was cut.", "The cut breaks 5.8 Ge–O (1.75 to 1.76 Å) bonds per nm², besides 1.9 Ge–O (2.45 Å) contacts, for the two new faces together.", "The remaining notes are on the crystal's structure and ground state.", "The crystal has moments on Cu, which has no U, and in our tests on such compounds the gap in r²SCAN+U was typically a third of HSE06's."]}, "run_times": {"this_property": ["The learned potential PET-OMat, first guess at the structure, which DFT may not use (84 atoms): 12 s on 4 vCPUs (Intel Xeon).", "The learned potential PET-OMat, screening and relaxations of candidate slabs, 5 runs: from 13 s (at most 96 atoms) to 13 min (at most 200 atoms, 6 faces) on 16 vCPUs, summing to 26 min.", "r²SCAN+U relaxation in a fixed cell, 6 runs (4 k-points, spin-polarised, cell with vacuum): from 2.2 min (84 atoms, 7 steps) to 8.7 min (252 atoms, 6 steps) on 16 vCPUs (AMD EPYC), summing to 37 min.", "r²SCAN+U single point, 12 runs (spin-polarised): from 36 s (84 atoms, 18 k-points) to 7.3 min (252 atoms, 6 k-points, cell with vacuum) on 16 vCPUs (AMD EPYC), summing to 34 min.", "r²SCAN+U single point with band energies, 5 runs (spin-polarised): from 26 s (84 atoms, 4 k-points, bands at 1 k-point) to 18 min (252 atoms, 6 k-points, bands at 14 k-points, cell with vacuum) on 16 vCPUs (AMD EPYC), summing to 46 min.", "HSE06 single point with band energies (84 atoms, 6 k-points, bands at 1 k-point, spin-polarised): 2.7 min on 32 vCPUs (AMD EPYC).", "HSE06 single point, 3 runs (spin-polarised, cell with vacuum): from 5.3 min (84 atoms, 4 k-points) to 10 min (168 atoms, 2 k-points) on 16 vCPUs (AMD EPYC), summing to 25 min.", "Together these used 46 vCPU-hours.", "These runs were for 3 cuts of its faces together."]}}